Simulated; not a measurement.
{"formula": "MgNi2O3", "space_group": "P-3m1", "property": "electric field gradients and quadrupole couplings", "method": {"name": "r²SCAN+U (U = 2.4 eV on Ni)", "program": "our DFT code", "known_error": "In our tests on 74 crystals, none a known magnet or with a U, 83 quadrupole couplings lay typically 10% from the measured ones, but small ones can be far off, and in four salts with nearly degenerate d orbitals Fe's Mössbauer splittings were mostly 1.6 to 3 times too large."}, "notes": ["The gradients are for atoms at rest. Vzz is the tensor's principal value of largest size. A coupling is the size of eQVzz/h, for the isotope's tabulated quadrupole moment Q (Stone, IAEA, INDC(NDS)-0833, 2021). A site's number counts its element's sites in the structure's order.", "The gradient at Ni is less sure than the known error says. In our repeats of gradients over 0.3 × 10²¹ V/m² that passed our other checks, our DFT code's and VASP's sizes differed by over a quarter at 17 of 48 sites of Ni and 12 of 44 of Ir, against 4% of all others.", "The gradients are those of the magnetic state, whose order, uneven filling of the orbitals or slight distortion can give a site a gradient or an asymmetry that the structure's symmetry forbids. Where it makes a site's atoms differ, the largest is given. An NQR line leaves out the hyperfine field of that order, which would split it.", "The remaining notes are on the crystal's structure and ground state.", "In our tests on oxides of divalent Mn or Ni, the gap in r²SCAN with a U was mostly too narrow, by up to 1.8 eV.", "r²SCAN+U can choose the wrong magnetic order, or give one to a crystal that really has none."], "caution": "The crystal's structure or ground state is in some doubt; see the notes after the results.", "values": {"sites": {"Mg": {"Vzz_1e21_V_per_m2": 0.152, "asymmetry": 0.0, "Vzz_axis": "along c", "isotope": "25Mg", "quadrupole_coupling_size_MHz": 0.729, "highest_NQR_line_MHz": 0.219}, "Ni": {"Vzz_1e21_V_per_m2": 0.063, "asymmetry": 0.0, "isotope": "61Ni", "quadrupole_coupling_size_MHz": 0.246, "highest_NQR_line_MHz": 0.123}, "O1": {"Vzz_1e21_V_per_m2": -0.48, "asymmetry": 0.0, "isotope": "17O", "quadrupole_coupling_size_MHz": 0.295, "highest_NQR_line_MHz": 0.089}, "O2": {"Vzz_1e21_V_per_m2": -0.107, "asymmetry": 0.0, "isotope": "17O", "quadrupole_coupling_size_MHz": 0.066, "highest_NQR_line_MHz": 0.02}}}, "structure": {"cell": {"a": 2.971, "c": 7.21}, "sites": [["Mg", "1a", 0, 0, 0], ["Ni", "2d", "1/3", "2/3", 0.3329], ["O", "1b", 0, 0, 0.5], ["O", "2d", "1/3", "2/3", 0.8353]], "relaxed_in": "r²SCAN+U (U = 2.4 eV on Ni)", "starting_structure": "a calculated one from the Open Quantum Materials Database"}, "ground_state": {"method": "r²SCAN+U", "program": "our DFT code", "energy_above_hull_meV_per_atom": 11, "magnetic_order": "antiferromagnetic"}, "notes_on_the_results": {"notes": ["The remaining notes are on the crystal's structure and ground state.", "Another structure of this formula, one from OQMD in space group Immm, lies 8 meV per atom below the crystal."]}, "run_times": {"this_property": ["Our DFT code, r²SCAN+U single point with electric field gradients (6 atoms, 735 k-points, spin-polarised): 23 s on 4 vCPUs (AMD EPYC)."]}}